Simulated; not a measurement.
{"material": "amorphous Ge₄₉Se₅₁", "family": "infrared chalcogenide glasses", "design": {"base": "Se", "second": "Ge", "second_percent": 49, "third": null, "third_percent": 0, "fourth": null, "fourth_percent": 0}, "nominal_atomic_percent": {"Ge": 49.0, "Se": 51.0}, "method": "One cell of this glass, which learned potentials quenched from the melt and DFT then relaxed. One cell's values scatter about the glass's. The melts were cooled under a load, which was chosen to bring six trial glasses near their measured densities. So fast a quench leaves more disorder than a real glass has, and the composition may really crystallise or unmix. VASP then calculated the cells in r²SCAN+rVV10 at one k-point, without spin. A learned potential proposes how the ions follow a strain or a field, and directions in which it slides are pinned. That can leave one cell's modulus a fifth too high. The moduli are Voigt's averages, an upper bound. Neighbours are counted within 0.4 Å of the sum of their covalent radii but not across four-membered rings, and their means are over the atoms. The mean bond length averages each kind of bond's median. The formation energy is from the elements' crystals and molecules, with no correction. The electrons' responses are plain r²SCAN's. The spectrum is of independent electrons on a finer mesh, with the empty bands raised by HSE06's shift. Tauc's line is fitted where α is 100,000 to 400,000 per cm. The index is at 1550 nm, from that spectrum alone. The index leaves out the defects' absorption, below the Tauc gap or under 0.25 eV in r²SCAN. A nearly gapless cell's index can be a fifth from the others'.", "check_against_measurements": {"summary": "Against measurements on chalcogenide films and glasses, this method's mean error, and its root-mean-square error in a change, were: density 3% low and 4% (32 cases, and 1 with no value); Young's modulus 14% low and 20% (32 cases); index 7% high and 11% (18 cases); dielectric constant κ 4% high and 24% (8 cases, and 2 with no value); Tauc gap 22% low and 29% (27 cases). Over amorphous materials of all sorts, they were 1% high and 2% for 50 bond lengths, and 1% high and 13% for 53 coordination numbers. Between like materials the Tauc gap did no better than predicting no change. There were too few cases to judge dielectric constant κ. No formation energy or thermal conductivity was compared.", "properties": {"density": {"bar": "met", "least_change_taken_as_resolved": "10%"}, "Young's modulus": {"bar": "missed, with an error in a change of 20%, against a bar of 13% and 44% for predicting no change", "least_change_taken_as_resolved": "22%"}, "refractive index": {"bar": "missed, with an error in a change of 11%, against a bar of 3.5% and 22% for predicting no change", "least_change_taken_as_resolved": "13%"}, "mean bond length": {"bar": "missed, with an error in a change of 2.7% among films, against a bar of 2% and 22% for predicting no change", "least_change_taken_as_resolved": "4%"}, "mean coordination number": {"bar": "missed, with an error in a change of 13% (15% among films), against a bar of 10% and 69% for predicting no change", "least_change_taken_as_resolved": "17%"}}, "failed": {"Tauc gap, between like materials": "an error in a change of 29%, against a bar of 9% and 24% for predicting no change"}}, "atoms_in_the_cell": {"Ge": 49, "Se": 51}, "density_g_per_cm3": 4.678, "youngs_modulus_gpa": 29.312, "mean_coordination": 2.96, "mean_bond_length_angstrom": 2.485, "formation_energy_ev_per_atom": -0.121, "bulk_modulus_gpa": 21.232, "shear_modulus_gpa": 11.541, "failures": [], "structure_from_the_learned_potential": {"cubic_cell_side_angstrom": 13.899, "positions_angstrom": {"Ge": [[13.43, 11.364, 2.262], [3.733, 11.927, 2.089], [5.446, 4.782, 2.833], [5.469, 12.386, 3.797], [12.048, 6.918, 12.986], [8.179, 2.839, 9.771], [1.201, 7.744, 11.846], [5.29, 1.63, 1.279], [8.697, 9.635, 10.961], [6.491, 13.429, 11.324], [12.726, 4.206, 7.966], [12.071, 12.59, 9.008], [8.886, 6.418, 9.473], [8.404, 10.206, 5.451], [7.866, 6.397, 4.731], [2.777, 7.14, 8.852], [9.513, 3.46, 12.445], [2.734, 4.343, 5.036], [12.261, 3.287, 0.684], [13.243, 6.04, 2.916], [0.463, 9.238, 1.177], [7.187, 1.844, 4.47], [10.52, 8.853, 6.258], [1.642, 0.869, 6.625], [5.51, 2.774, 12.628], [4.718, 11.538, 6.02], [9.542, 11.756, 11.912], [3.872, 9.211, 8.225], [12.511, 11.771, 6.054], [1.443, 1.876, 12.228], [3.059, 11.358, 9.464], [9.092, 12.811, 0.353], [1.161, 0.956, 1.34], [4.49, 8.559, 2.629], [1.284, 0.195, 4.013], [0.833, 0.965, 9.083], [6.711, 1.898, 7.045], [11.85, 1.504, 6.099], [11.672, 0.236, 13.558], [3.349, 5.892, 0.395], [3.399, 3.788, 8.732], [8.53, 5.62, 7.151], [6.892, 6.49, 11.047], [7.915, 11.885, 3.642], [4.354, 6.206, 10.697], [10.297, 3.848, 7.072], [6.997, 10.309, 9.246], [2.243, 7.712, 1.953], [11.548, 5.729, 4.654]], "Se": [[1.279, 13.604, 11.051], [10.491, 12.157, 7.27], [12.438, 6.355, 6.733], [3.318, 13.826, 0.629], [4.149, 10.137, 0.671], [1.743, 11.667, 3.538], [2.071, 5.431, 7.35], [13.89, 12.939, 0.317], [3.582, 2.369, 6.658], [0.354, 5.769, 12.776], [7.021, 11.571, 7.091], [6.103, 8.259, 8.506], [12.78, 2.369, 12.424], [8.601, 10.791, 1.66], [5.343, 1.461, 10.512], [4.919, 5.513, 4.984], [3.593, 3.557, 1.984], [0.647, 7.918, 9.572], [5.32, 11.326, 10.726], [6.775, 8.588, 4.874], [10.032, 7.503, 4.118], [12.355, 7.803, 1.483], [8.618, 13.318, 10.309], [1.214, 6.957, 4.001], [0.113, 11.715, 7.915], [1.228, 3.185, 9.966], [0.207, 4.066, 1.948], [7.316, 8.391, 12.451], [10.228, 4.557, 10.277], [8.874, 0.187, 3.91], [10.426, 3.642, 4.592], [12.293, 1.072, 9.043], [3.776, 12.963, 7.674], [6.707, 4.252, 8.093], [3.676, 4.319, 12.121], [5.012, 0.795, 3.977], [10.305, 8.297, 9.862], [13.869, 2.882, 6.052], [0.299, 9.702, 12.747], [5.666, 6.659, 1.282], [7.373, 3.405, 2.541], [3.583, 7.919, 12.272], [6.665, 13.263, 13.661], [12.767, 13.578, 4.436], [11.825, 11.585, 11.124], [10.674, 5.043, 0.248], [12.372, 9.801, 4.868], [3.491, 9.527, 5.902], [7.277, 4.602, 12.676], [9.134, 1.749, 7.726], [11.174, 1.54, 1.726]]}}, "structure_relaxed_by_dft": {"cubic_cell_side_angstrom": 13.913, "positions_angstrom": {"Ge": [[13.134, 11.351, 2.195], [3.645, 11.842, 2.064], [5.37, 4.782, 2.721], [5.372, 12.292, 3.795], [11.934, 6.834, 13.054], [8.036, 2.772, 9.796], [1.086, 7.692, 11.886], [5.254, 1.583, 1.426], [8.792, 9.587, 10.947], [6.927, 13.426, 11.337], [12.713, 3.997, 8.082], [12.261, 12.67, 8.985], [8.947, 6.329, 9.511], [8.427, 10.2, 5.45], [7.85, 6.373, 4.811], [2.701, 7.259, 8.881], [9.533, 3.442, 12.28], [2.73, 4.345, 4.958], [12.169, 3.286, 0.746], [13.242, 6.011, 3.012], [0.382, 9.253, 1.278], [7.103, 1.835, 4.442], [10.631, 8.892, 6.203], [1.537, 0.874, 6.705], [5.638, 2.806, 12.664], [4.787, 11.612, 6.135], [9.862, 11.621, 11.903], [3.782, 9.409, 8.446], [12.675, 11.843, 5.982], [1.415, 2.206, 12.835], [3.213, 11.684, 9.62], [9.46, 12.545, 0.41], [1.118, 0.696, 1.099], [4.452, 8.641, 2.676], [1.308, 0.307, 3.801], [1.02, 1.226, 9.298], [6.58, 1.807, 7.031], [11.795, 1.665, 5.907], [11.573, 0.268, 13.417], [2.924, 5.902, 0.274], [3.179, 4.139, 8.498], [8.505, 5.505, 7.212], [6.869, 6.455, 10.978], [7.821, 11.836, 3.633], [4.31, 5.999, 10.593], [10.22, 3.665, 7.172], [7.061, 10.365, 9.315], [2.222, 7.748, 1.93], [11.501, 5.678, 4.726]], "Se": [[1.721, 0.242, 11.384], [10.681, 12.213, 7.243], [12.125, 6.244, 6.926], [3.36, 13.678, 0.54], [4.165, 10.115, 0.618], [1.575, 11.722, 3.398], [2.036, 5.869, 7.054], [13.655, 12.792, 0.136], [3.486, 2.478, 6.636], [0.276, 5.701, 12.822], [7.108, 11.632, 7.171], [6.001, 8.373, 8.659], [12.789, 2.485, 12.495], [8.484, 10.648, 1.68], [5.844, 1.428, 10.393], [4.937, 5.488, 4.915], [3.542, 3.389, 2.061], [0.491, 7.807, 9.611], [5.498, 11.455, 10.878], [6.775, 8.559, 4.984], [10.002, 7.476, 4.127], [12.31, 7.725, 1.545], [8.981, 13.126, 10.231], [1.197, 6.99, 4.009], [0.298, 11.854, 7.841], [1.101, 3.596, 9.731], [0.114, 3.995, 2.04], [7.409, 8.327, 12.412], [10.56, 4.84, 10.505], [8.777, 0.121, 3.966], [10.356, 3.552, 4.597], [12.424, 1.091, 9.332], [3.916, 13.147, 7.742], [6.608, 4.143, 8.08], [3.72, 3.985, 11.802], [4.924, 0.73, 3.961], [10.257, 8.322, 9.611], [13.843, 2.986, 6.032], [0.277, 9.666, 12.821], [5.492, 6.661, 1.247], [7.297, 3.371, 2.441], [3.48, 7.7, 12.286], [7.309, 13.677, 13.636], [12.784, 13.652, 4.33], [12.082, 11.338, 10.937], [10.57, 5.002, 0.339], [12.598, 9.792, 4.89], [3.471, 9.664, 6.093], [7.32, 4.663, 12.681], [8.989, 1.563, 7.812], [11.077, 1.438, 1.639]]}}, "run_times": ["melt and quench on a learned NEP in LAMMPS, and an anneal on PET-MAD-S 1.6, 6 runs (100 atoms): 728 to 749 s each on 4 vCPUs (Intel Xeon).", "r²SCAN+rVV10 relaxation in VASP, 6 runs (100 atoms): 637 to 1,868 s each on 16 vCPUs (AMD EPYC, Intel Xeon).", "r²SCAN response to a field in VASP, 3 runs (100 atoms): 1,366 to 2,094 s each on 16 vCPUs (AMD EPYC, Intel Xeon).", "r²SCAN+rVV10 force constants in VASP, 3 runs (100 atoms): 502 to 652 s each on 16 vCPUs (AMD EPYC).", "r²SCAN+rVV10 elastic constants in VASP, 6 runs (100 atoms): 637 to 1,465 s each on 16 vCPUs (AMD EPYC, Intel Xeon).", "HSE06 levels in VASP, 4 runs (100 atoms): 91 to 178 s each on 16 vCPUs (AMD EPYC, Intel Xeon).", "r²SCAN optical spectrum in VASP, 4 runs (100 atoms): 402 to 771 s each on 16 vCPUs (AMD EPYC, Intel Xeon).", "r²SCAN response to a field in VASP, with no result: 102 s on 16 vCPUs (Intel Xeon)."]}